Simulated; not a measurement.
{"formula": "Bi2O2S", "space_group": "P-3m1", "property": "Seebeck coefficient against doping and temperature", "of": {"carriers": "holes"}, "method": {"name": "Boltzmann equation at a constant relaxation time, on HSE06's bands with spin–orbit coupling, as our own script fitted them to its levels and r²SCAN's", "program": "The DFT code and BoltzTraP2 26.3.1", "known_error": "In our only tests with gaps over 1 eV in r²SCAN, on three oxides and TiCoSb, whose gaps reach 2.2 eV, it fell short of all 14 measured coefficients, typically by a third."}, "notes": ["BoltzTraP2 interpolated the bands from 393 k-points that symmetry leaves distinct, and misses further points near the edges by about 1 meV.", "Each mass is that of one parabolic band with as many holes and the same conductivity or Seebeck coefficient.", "The values without an axis are for grains of all orientations side by side.", "While one sign of carrier conducts, the coefficient depends on how the relaxation time changes with energy, and not on its length. The second set of values has scattering in proportion to the density of states, which in doped crystals missed measurements by more, nearly always falling short, and sometimes had the wrong sign.", "Doping only moves the Fermi level in the static crystal's bands, which is crude at 10²¹ per cm³. Phonon drag and polarons are left out, and whether the crystal can be so doped or so heated isn't calculated.", "The remaining notes are on the crystal's structure and ground state.", "Without spin–orbit coupling, the gap in r²SCAN of a compound of Pb, Bi or Po can be far wider than the real one, as it is in PbTe and Bi₂Te₃.", "With spin–orbit coupling a gap in r²SCAN is usually too narrow, so it needn't be nearer the real one than the gap without."], "caution": "Some of these results are doubtful; see the notes after them.", "structure": {"cell": {"a": 3.964, "c": 6.794}, "sites": [["Bi", "2d", "1/3", "2/3", 0.2788], ["O", "2d", "1/3", "2/3", 0.6205], ["S", "1a", 0, 0, 0]], "relaxed_in": "r²SCAN", "starting_structure": "a calculated one from the Open Quantum Materials Database"}, "values": {"net_doping_per_cm3": [1e+18, 1e+19, 1e+20, 1e+21], "seebeck_coefficient_microvolt_per_K": {"300 K": [571, 374, 197, 92], "600 K": [705, 507, 316, 149], "900 K": [766, 568, 371, 185]}, "seebeck_coefficient_with_scattering_by_density_of_states_microvolt_per_K": {"300 K": [504, 307, 121, 48], "600 K": [605, 407, 216, 84], "900 K": [675, 477, 283, 118]}, "seebeck_coefficient_by_axis_microvolt_per_K": {"a": {"300 K": [561, 364, 183, 80], "600 K": [684, 487, 295, 137], "900 K": [750, 552, 356, 175]}, "c": {"300 K": [700, 504, 328, 121], "600 K": [792, 593, 391, 176], "900 K": [811, 612, 412, 206]}}, "conductivity_over_relaxation_time_1e18_per_ohm_m_s": {"300 K": [0.028, 0.28, 2.8, 28], "600 K": [0.027, 0.27, 2.7, 26], "900 K": [0.025, 0.25, 2.5, 24]}, "conductivity_over_relaxation_time_by_axis_1e18_per_ohm_m_s": {"a": {"300 K": [0.039, 0.39, 3.8, 30], "600 K": [0.033, 0.33, 3.2, 28], "900 K": [0.028, 0.28, 2.8, 25]}, "c": {"300 K": [0.0062, 0.064, 0.82, 23], "600 K": [0.016, 0.16, 1.7, 23], "900 K": [0.02, 0.2, 2.0, 22]}}, "undoped_seebeck_coefficient_microvolt_per_K": {"900 K": -414}, "undoped_seebeck_coefficient_with_scattering_by_density_of_states_microvolt_per_K": {"900 K": -821}, "undoped_seebeck_coefficient_by_axis_microvolt_per_K": {"a": {"900 K": -350}, "c": {"900 K": -552}}, "undoped_conductivity_over_relaxation_time_1e18_per_ohm_m_s": {"900 K": 0.00013}, "undoped_conductivity_over_relaxation_time_by_axis_1e18_per_ohm_m_s": {"a": {"900 K": 0.00013}, "c": {"900 K": 0.00012}}, "undoped_carriers_of_each_sign_per_cm3": {"900 K": 1700000000000000.0}, "fermi_level_below_the_valence_band_top_eV": {"300 K": [-0.11, -0.04, 0.03, 0.16], "600 K": [-0.27, -0.16, -0.03, 0.13], "900 K": [-0.48, -0.3, -0.11, 0.1]}, "conductivity_mass_in_electron_masses": {"300 K": [1.0, 1.0, 1.0, 1.0], "600 K": [1.0, 1.0, 1.0, 1.1], "900 K": [1.1, 1.1, 1.1, 1.2]}, "seebeck_mass_in_electron_masses": {"300 K": [1.8, 1.8, 2.0, 3.2], "600 K": [2.6, 2.6, 2.7, 3.0], "900 K": [2.7, 2.7, 2.8, 2.8]}, "highest_power_factor_over_relaxation_time_1e10_W_per_m_K2_s": {"300 K": 23, "600 K": 58, "900 K": 82}, "doping_at_that_power_factor_per_cm3": {"300 K": 9e+20, "600 K": 1e+21, "900 K": 1e+21}, "seebeck_coefficient_at_that_power_factor_microvolt_per_K": {"300 K": 99, "600 K": 149, "900 K": 185}, "with_a_coefficient_of_at_least_100_microvolt_per_K": {"highest_power_factor_over_relaxation_time_1e10_W_per_m_K2_s": {"300 K": 23}, "doping_at_that_power_factor_per_cm3": {"300 K": 8e+20}, "seebeck_coefficient_at_that_power_factor_microvolt_per_K": {"300 K": 101}}, "gap_of_these_bands_eV": 1.83}, "ground_state": {"method": "r²SCAN", "program": "dft", "energy_above_hull_meV_per_atom": 40, "magnetic_order": "none"}, "notes_on_the_results": {"notes": ["The bands are r²SCAN's, corrected by a fit to HSE06's own levels at 60 k-points. Near the edges the fit misses a point that is left out of it by about 1 meV, on average.", "The bands have a gap of 1.83 eV, against a gap of 1.46 eV in r²SCAN with spin–orbit coupling.", "Within 0.3 eV of their top, the valence bands have maxima at Γ (one valley) and at M (3 valleys, 0.11 eV lower). Valleys with a barrier of under 15 meV between them count as one.", "The undoped values hang on the gap, and the coefficient above all on the assumption that electrons and holes have the same relaxation time. At 900 K they hold only for a perfect crystal, since a real one's defects can outnumber so few carriers. At 900 K the coefficient can be tens of μV/K off, since the sums count no state over 18 kT from the Fermi level. At 300 and 600 K the gap is too wide for the sums to give them.", "The highest power factor is sought among the dopings of 10¹⁷ to 10²¹ per cm³ that give the coefficient the carriers' own sign, and leave the Fermi level within 0.5 eV of the gap. At 600 and 900 K it is still rising at one of those limits. At 300 K its coefficient is under 100 μV/K in size, so the carriers' own conduction of heat would leave a poor thermoelectric.", "The remaining notes are on the crystal's structure and ground state.", "The crystal lies 40 meV per atom above another structure of this formula, one from the Materials Project in space group Pnnm."]}, "run_times": {"this_property": ["r²SCAN+SOC single point with band energies, 3 runs (5 atoms, 144 k-points): from 12 s (bands at 12 k-points) to 21 s (bands at 54 k-points) on 4 vCPUs (Intel Xeon), summing to 47 s.", "r²SCAN+SOC single point with band energies, 2 runs (5 atoms, 144 k-points): 10 s (bands at 173 k-points) and 24 s (bands at 219 k-points) on 16 vCPUs (Intel Xeon).", "Gaussian-process model of a hybrid's correction to the bands, 3 runs: 1 to 2 s each on 4 vCPUs (AMD EPYC), summing to 5 s.", "HSE06+SOC single point with band energies, 2 runs (5 atoms, 75 k-points, light settings): 21 s (bands at 20 k-points) and 80 s (bands at 28 k-points) on 16 vCPUs.", "BoltzTraP2, band interpolation and Boltzmann transport (5 atoms, 4 bands, 393 irreducible k-points): 8 s on 4 vCPUs (AMD EPYC).", "BoltzTraP2, band interpolation and search for valleys (5 atoms, 4 bands, 393 irreducible k-points): 5 s on 4 vCPUs (AMD EPYC).", "Together these used 40 vCPU-minutes."]}}